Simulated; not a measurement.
{"formula": "Sc5HfGa6", "space_group": "Immm", "property": "electric field gradients and quadrupole couplings", "method": {"name": "r²SCAN", "program": "dft", "known_error": "In our tests on 74 crystals, 83 quadrupole couplings of various elements lay typically 10% from the measured ones, and within 25% four times in five, though small ones can be far off."}, "notes": ["The gradients are for atoms at rest. Vzz is the tensor's principal value of largest size. A coupling is the size of eQVzz/h, for the isotope's tabulated quadrupole moment Q (Stone, IAEA, INDC(NDS)-0833, 2021). A site's number counts its element's sites in the structure's order.", "Spin–orbit coupling is left out, which can move the gradients at and beside Hf. In our tests it moved some heavy elements' by next to nothing, and Bi's in Bi₂Se₃ by over half."], "caution": "Some of these results are doubtful; see the notes after them.", "structure": {"cell": {"a": 4.706, "b": 6.708, "c": 14.086}, "sites": [["Sc", "2a", 0, 0, 0], ["Sc", "4i", 0, 0, 0.3362], ["Sc", "4j", 0.5, 0, 0.169], ["Hf", "2d", 0.5, 0, 0.5], ["Ga", "4h", 0, 0.2518, 0.5], ["Ga", "8l", 0, 0.2482, 0.1666]], "relaxed_in": "r²SCAN", "starting_structure": "a calculated one from the Alexandria database"}, "values": {"sites": {"Sc1": {"Vzz_1e21_V_per_m2": -0.84, "asymmetry": 0.65, "isotope": "45Sc", "quadrupole_coupling_size_MHz": 4.46, "highest_NQR_line_MHz": 0.912}, "Sc2": {"Vzz_1e21_V_per_m2": 0.56, "asymmetry": 0.3, "isotope": "45Sc", "quadrupole_coupling_size_MHz": 2.96, "highest_NQR_line_MHz": 0.629}, "Sc3": {"Vzz_1e21_V_per_m2": 0.11, "asymmetry": 0.26, "isotope": "45Sc", "quadrupole_coupling_size_MHz": 0.56, "highest_NQR_line_MHz": 0.119}, "Hf": {"Vzz_1e21_V_per_m2": -0.82, "asymmetry": 0.56, "isotope": "177Hf", "quadrupole_coupling_size_MHz": 66.6, "highest_NQR_line_MHz": 13.8}, "Ga1": {"Vzz_1e21_V_per_m2": -0.95, "asymmetry": 0.97, "Vzz_axis": "along a", "isotope": "69Ga", "quadrupole_coupling_size_MHz": 3.92, "highest_NQR_line_MHz": 2.24}, "Ga2": {"Vzz_1e21_V_per_m2": -0.99, "asymmetry": 0.41, "Vzz_axis": "along its bonds to Hf and Sc", "isotope": "69Ga", "quadrupole_coupling_size_MHz": 4.08, "highest_NQR_line_MHz": 2.09}}}, "ground_state": {"method": "r²SCAN", "program": "dft", "energy_above_hull_meV_per_atom": 99, "magnetic_order": "none"}, "notes_on_the_results": {"notes": ["At Ga2, a coarser mesh of k-points changes the gradient by 6%.", "By Löwdin's projections, Ga1's p orbital along the axis of Vzz holds 0.82 electrons, and the two across it 0.81 each on average; Ga2's p orbital along the axis of Vzz holds 0.83 electrons, and the two across it 0.81 each on average. These counts move charge from anions to cations, so they compare only between sites with like neighbours, and to about 0.03 electron. In our tests an imbalance of under 0.2 electron followed the gradient poorly.", "At Sc1, Sc2, Sc3 and Hf, a coarser mesh of k-points may change the gradient by up to a quarter, or by 0.04 × 10²¹ V/m² where it is small.", "Where the asymmetry is near 1, Vzz's sign and axis say little."]}, "run_times": {"this_property": ["r²SCAN single point with electric field gradients, 2 runs (12 atoms): 13 s (432 k-points) and 25 s (960 k-points) on 16 vCPUs (Intel Xeon).", "r²SCAN single point (12 atoms, 432 k-points): 21 s on 16 vCPUs (Intel Xeon).", "Together these used 16 vCPU-minutes."]}}